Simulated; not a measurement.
{"film": "Ru", "face": "Ru(0001)", "precursor": "Ru(Me-amd)2(CO)2", "co_reactants": ["O2", "CH3OH"], "abbreviations": {"HMe-amd": "N,N'-dimethylacetamidine, C4H10N2", "Me-amd": "N,N'-dimethylacetamidinate, C4H9N2"}, "about": "A calculated cycle of thermal atomic layer deposition (ALD), in growth on one face of the film itself, so it says nothing of nucleation on another material. Its values are calculated, and use a measurement only where they say so. The precursor and the process may never have been tried, and volatility wasn't calculated. * marks an adsorbed species, (g) a gas and (s) a solid. Formulas show which atoms are joined, and no multiple bonds.", "caveat": "In rev-vdW-DF2's tests of this slab with Cl, CO and an adatom, a finer k-mesh than the energies' moved an energy of adsorption by up to 0.01 eV (0.5%), a wider cell (where the site was the same) by 0.01 eV (0.6%), and more held layers by 0.07 eV (3.3%), where the percentages are of those energies' mean size.", "series": ["Thermal ALD on Ru(0001) with O2 and then CH3OH, in which the metal's precursor changes", "Thermal ALD on Ru(0001) from Ru(Me-amd)2(CO)2, in which the co-reactant changes", "Thermal ALD from Ru(Me-amd)2(CO)2 and O2 and then CH3OH, in which the film or its face changes"], "conditions": "Ru(Me-amd)2(CO)2 at 10 Pa for 2 s, then O2 at 100 Pa for 10 s, then CH3OH at 100 Pa for 10 s, each followed by 5 s in vacuum.", "method": {"slab": "The slab was cut from the crystal at rev-vdW-DF2's lattice (a = 2.711, c = 4.276 Å), and is 6.4 Å thick, with its lowest 50% of atoms held.", "dft": "Plane-wave PAW DFT in our DFT code. Each adsorbed fragment and each step was calculated alone on a slab about 11 to 14 Å wide. Learned potentials proposed poses and paths, and rev-vdW-DF2 gave the structures and the adsorbates' harmonic vibrations. r²SCAN+rVV10, optB88-vdW and RPBE are single points on those. optB88-vdW is close kin to rev-vdW-DF2, so their agreement shows little. RPBE has no dispersion, and can leave a molecule unbound on those structures, which acts as a false barrier to its landing, so its kinetics means little for bulky precursors.", "network": "The steps were listed by rule: the loss of each ligand, the scissions of small fragments, chosen transfers of H and of ligands, and the ways to volatile products. A step outside that list may be faster. A metal complex or silane that any of our cycles doses is taken only in the pose in which it lands, even where a step makes it on the face. Some have a form that is lower by 0.2 to about 2 eV, so such a step can be far too slow. A larger ligand breaks down only by the one or two routes that a rough search with the learned potential PET-MAD found easiest, and takes H in one order. That choice matters: for one Ru precursor, adding other cycles' carbon fragments cut the growth 7 to 600 times, and the precursor's own deposition thousands of times.", "rates": "Harmonic transition-state theory, on the adsorbates' own modes less a saddle's lowest, with those under 50 cm⁻¹ raised to that, and ideal gases with their full entropy. There's no tunnelling, and equivalent paths count once. Diffusion and a molecule's landing in its adsorbed state are assumed to have no barrier. An atom joins or leaves a solid, with no barrier, as a bare adatom. On a flat face a lone one usually lies well above the solid, so the last ligand may leave more easily at a real step or island. A metal atom can also do so with one of the face's O, as at a kink, and in a further run with one halogen. Either can give etching, which may or may not be real. Where DFT's layers of a compound film's own elements, or of Al or Zn, gather into islands, atoms also pass straight between those and the solids, which can speed etching as well as growth, though a step's values are a lone adatom's. Other atoms first have to leave theirs.", "simulation": "Our own mean-field rate equations, with 15 sites a nm² and nothing fitted to measurements, ran from the clean face for up to 100 cycles. Residues can go on building up for thousands, so even a growth that isn't marked as still changing may later fall, or stop. By-products never return, one with a metal, Si or B but no C or H leaves no faster than its vapour pressure in that functional allows (where it isn't also a reactant, and the calculated solids and 100 Pa of O2 can make it up; RPBE's is often many powers of ten above the others', and can give false etching), and the face keeps its structure. In a cycle, residues stay on top and block the face, and a solid that their chemical potentials favour is only noted. The precursor was also run by itself, on the steps that all its cycles on this face share, and once more with its metal's carbides, nitrides, oxides and phosphides free to grow and one atomic layer of the film within reach. Any carbon of its own can also become graphite, with no barrier, in a third such run, and in no other. In those three its own O, and its N except on a nitride, are crowded as its other fragments are. No other solid has a surface of its own, so the model can miss the growth of an oxide that ends a real window. The cycles ended sooner only where they repeated exactly, or were very slow to integrate. Any others are marked as still changing if their deposit varied by over 5% plus 0.005 atoms a nm² in the last 30, unless they swing. A swing's mean can depend on the time steps. Bare foreign adatoms that are under 1e-20 a site name no solid, unless the face also holds islands of them, or bare carbon chains.", "crowding": "A fragment's binding weakens as in DFT's layers of it, or of one with the same two or more atoms other than H, and steeply beyond the densest, which a small cell can make too sharp for a large ligand. Any other, and NH3, is raised by the layer's spreading pressure times its van der Waals footprint, and if it's volatile by at most its binding. Any attraction in DFT's layers is left out, unless single atoms gather into islands. A gas with a calculated vapour pressure counts as volatile above 1e-4 Pa, a sharp switch that can itself start or stop the growth. Only this cycle's own layers lend their curves, so another cycle on this face may crowd the same fragment differently. A molecule that may lie on top of the layer takes almost no room, so one that evaporates slowly can pile up past a layer. A metal complex's saddle is raised as its reactants are, and any other by the mean of its two sides. There are no hydrogen bonds between unlike species, so NH3 and H2O are hindered too much. In 5678 of our rev-vdW-DF2 calculations of a fragment or a saddle in a layer of another, made after this rule was chosen, the mean rise was 0.52 eV, and 0.80 eV by this rule, whose mean error was 0.50 eV (77% of the rises' mean size). 40% of those layers were of O, CO, Cl or F, and 75% on pure metals. A full layer can jam, since a step's products need their whole size in it, which can give a false lack of growth. Growth can be very sensitive to those sizes: making one residue 7% smaller cut one cycle's a hundredfold, and giving fragments that differ only in H their own sizes, in place of one, moved some onsets by over 200 K, in several functionals alike. The model also assumes that H crowds only H, that bare metal atoms crowd only each other, that a co-reactant's own O, N, halogen, Si, B, Al or Zn species crowd only each other (but for O beside a halide or oxide precursor), and that all the rest crowd each other. In DFT's layers those groups do crowd each other. The assumption stands in for a real layer's defects and for reactions on top of it, so the groups' amounts can add up to more than a real face holds. One further run has a single group. Where a layer was calculated in two cells, and its lone fragment binds more strongly in the wider one than in the narrower, that gain counts as part of the crowding here, also for the fragments that take its curve, and so isn't in the printed steps."}, "checks_against_measurements": ["This model missed our pass mark against published processes (70% of each outcome right, and temperatures within 50 K, better than guessing their median and 75% in order). So did an earlier version, whose cases guided its changes. It ran at its own doses, on flat faces, and is fitted to no case, but wasn't built blind to any. Growth counted, self-limited or not, at any temperature that the paper tried, unless one foreign solid stayed favoured. The figures are rev-vdW-DF2's. Its new cases are too few for a pass. Of 6 processes that grew the metal, it grew it in 3, but all of those are just old cases with one more dose. In 6 that grew an oxide or a nitride, it grew no metal, but nothing else either. For 7 precursors, its temperatures of decomposition were a mean 219 K from the published ones (42% of the absolute temperature; +162 K with its sign), or 120 K (23%; +40 K) if their carbon can become graphite, against 85 K for guessing their median. Many of the published ones are only upper bounds, and one is disputed. On the old cases, which are no test of the changes, it grew the metal in 19 of the 24 that did (RPBE in 4, and rev-vdW-DF2 in 2 if every adsorbate crowds every other), and wrongly in 3 of the 11 that didn't. It was off by 78 K (16%; +58 K) in 18 lowest reported temperatures of growth, against 47 K for guessing, and by 267 K (50%; +255 K) in 8 of decomposition, or 126 K (24%; +37 K) with graphite, against 86 K. Temperatures outside 50 to 650 °C count as those ends, and without graphite 9 of the 15 precursors didn't decompose below 650 °C. Most of the processes that grew the metal burn the ligands of Ru, Rh or Ir, and none confirms the model's growth from a chloride, or of a silicide or an aluminide.", "Against the tabulated enthalpies of 26 whole reactions of 12 precursors (halides, carbonyls and RuO₄), for each molecule of precursor, the mean absolute error was 1.57 eV (47% of the mean size) in rev-vdW-DF2, 1.59 (47%) in r²SCAN+rVV10, 1.94 (57%) in optB88-vdW and 1.76 (52%) in RPBE. Every one was too far uphill in every method, so the methods' spread doesn't show this error. VASP repeated three of them in all but RPBE, and was a further 0.05 to 0.36 eV uphill (2% to 13% of the error). In rev-vdW-DF2, 93 differences between them of over 0.3 eV (5.1 on average) were 15% off, and 95% had the right sign. So rev-vdW-DF2 missed our pass mark (0.5 eV and 15%). For 3 that burn two precursors' ligands, the mean absolute error was 5.53 eV (8.9% of the mean size) in rev-vdW-DF2, 4.46 (7.1%) in r²SCAN+rVV10, 5.67 (9.1%) in optB88-vdW and 4.88 (7.8%) in RPBE. So rev-vdW-DF2 missed our pass mark (the same).", "Against 15 barriers of small molecules on Ru, Rh, Ir and NiAl, derived from measurements (three are those of functionals that match molecular beams, one of them RPBE), the mean absolute error was 0.41 eV (46% of the mean size) in rev-vdW-DF2, 0.50 (55%) in r²SCAN+rVV10, 0.35 (39%) in optB88-vdW and 0.16 (18%) in RPBE. On average rev-vdW-DF2 put the 7 from the gas 0.56 eV (77%) too low, the 5 splittings on the surface 0.29 eV (31%) too low and the 3 recombinations 0.28 eV (22%) too high. In rev-vdW-DF2, 29 differences between them of over 0.2 eV (0.87 on average) were 58% off, and 86% had the right sign. So rev-vdW-DF2 missed our pass mark (0.2 eV and 25%, with differences under 50% off and 85% right in sign). RPBE met it. Trends between faces are barely tested. No measured case had a halogen, a precursor or a large ligand, or was on Mo or a silicide.", "Against 9 binding energies of H, O and small molecules on Ru, Rh and Ir, derived from measurements, the mean absolute error was 0.33 eV (29% of the mean size) in rev-vdW-DF2, 0.49 (43%) in r²SCAN+rVV10, 0.33 (29%) in optB88-vdW and 0.29 (25%) in RPBE. In rev-vdW-DF2, all of them were too strong. RPBE's error is mostly that of NH₃ and two alkanes, which it binds too weakly or not at all. In rev-vdW-DF2, 7 differences between them of over 0.2 eV (0.61 on average) were 25% off, and 100% had the right sign. So rev-vdW-DF2 missed our pass mark (0.2 eV and 25%, with differences under 50% off and 85% right in sign). Trends between faces are barely tested. No measured case had a halogen, a precursor or a large ligand, or was on Mo or a compound."], "this_network": {"fragments": 98, "steps": {"with a saddle": 185, "with no saddle on their lowest proposed path": 4, "with an estimated top": 1}, "layers": 17}, "how_steps_are_given": "Each functional's list is the reaction energy and the barrier (electronic, in eV), and log10 of the rate constant per second at 200, 300 and 400 °C. All are for the bare face, and count from reactants that lie apart, so crowding changes them. A rate is the constant times each reactant's coverage, and a landing's is for one site at its dose's pressure. The bonds and the prefactor are rev-vdW-DF2's, and the prefactor goes with the electronic barrier at 300 °C. The lists of fastest steps rank only scissions, chosen transfers and desorption, and not additions or most other reverse steps, which may be faster.", "cycle": {"simulation": "rev-vdW-DF2's at 300 °C", "outcome": "self-limited growth", "its last cycle's balance for each Ru atom, to two figures, without traces but with side reactions, which an endless supply of gas can make huge": "Ru(Me-amd)2(CO)2(g) + 61 CH3OH(g) + 6.5 O2(g) → Ru(s) + 9 CO2(g) + 4 HCN(g) + 58 CO(g) + 130 H2(g)", "route": "One closed route along that cycle's net flows, for one unit of Ru. Others run beside it, so its net reaction needn't be the balance. On balance this route takes up no CH3OH.", "net": {"reaction": "Ru(Me-amd)2(CO)2(g) + 4 O2(g) → Ru(s) + 4 CO2(g) + 4 HCN(g) + 2 CO(g) + 7 H2(g)", "electronic energy, and free energy at 200, 300 and 400 °C with each gas at 1 bar, in eV": {"rev-vdW-DF2": [-6.27, -15.61, -17.2, -18.79], "r²SCAN+rVV10": [-5.01, -14.36, -15.94, -17.54], "optB88-vdW": [-6.62, -15.96, -17.55, -19.14], "RPBE": [-7.82, -17.16, -18.74, -20.34]}, "agreement": "The functionals agree on the sign at 300 °C, where they differ by up to 2.80 eV, or 16% of its mean size.", "by_other_methods": {"about": "Enthalpy at 298 K, partly from measurement. The gases and the solid's free atoms are in each method, in Gaussians, with rev-vdW-DF2's vibrations. The atoms condense by their elements' measured enthalpies of sublimation (CRC Handbook, 2000), and a compound forms from its elements in rev-vdW-DF2. It has no spin–orbit coupling, whose lowering of a heavy atom would put deposition further downhill. No rate or simulation uses it. Against the tabulated enthalpies of 12 reductions of gaseous halides and oxides by H₂, the mean absolute error was 0.46 eV (20% of the mean size) in ωB97M-V, 0.55 (23%) in ωB97M(2) and 0.35 (15%) in CCSD(T). So ωB97M-V missed our pass mark (0.5 eV and 15%). On the 26 reactions by which the slabs' methods were checked, the mean absolute error was 0.72 eV (21% of the mean size) in ωB97M-V, 0.85 (25%) in ωB97M(2) and 0.32 (9.4%) in CCSD(T). On the 3 that burn ligands, the mean absolute error was 1.68 eV (2.7% of the mean size) in ωB97M-V, 1.68 (2.7%) in ωB97M(2) and 0.32 (2.1%) in CCSD(T) (on the 1 that gave a value). No scored case had Rh or Ir.", "enthalpy_at_25_°C_eV": {"CCSD(T)": -10.31, "ωB97M-V": -9.86, "ωB97M(2)": -9.57}}}, "doses": [{"dose": "Ru(Me-amd)2(CO)2", "sum": "Ru(Me-amd)2(CO)2(g) → Ru(s) + 4 HCN(g) + 2 CO(g) + 7 H2(g) + 2 C2*", "steps": [{"step": "Ru(Me-amd)2(CO)2(g) → Ru(Me-amd)2(CO)2*", "rev-vdW-DF2": [-4.72, 0.0, 3.6, 3.6, 3.6], "r²SCAN+rVV10": [-5.53, 0.0, 3.6, 3.6, 3.6], "optB88-vdW": [-4.61, 0.0, 3.6, 3.6, 3.6], "RPBE": [-0.78, 0.0, 0.0, -1.4, -2.3]}, {"step": "Ru(Me-amd)2(CO)2* → Ru(Me-amd)(CO)2* + Me-amd*", "note": "Its top is the highest of several saddles.", "rev-vdW-DF2": [-0.67, 0.33, 10.3, 10.9, 11.4], "r²SCAN+rVV10": [-0.61, 0.4, 9.6, 10.3, 10.9], "optB88-vdW": [-0.58, 0.22, 11.4, 11.9, 12.2], "RPBE": [-0.78, 0.0, 13.0, 13.1, 13.1], "bonds_at_the_saddle": "Ru–N 2.71 Å", "log10_prefactor": 13.8}, {"step": "Ru(Me-amd)(CO)2* → Ru(Me-amd)(CO)* + CO*", "rev-vdW-DF2": [0.04, 0.51, 7.8, 8.8, 9.5], "r²SCAN+rVV10": [0.01, 0.49, 8.0, 9.0, 9.6], "optB88-vdW": [-0.08, 0.45, 8.4, 9.3, 9.9], "RPBE": [-0.53, 0.31, 9.9, 10.5, 10.9], "bonds_at_the_saddle": "Ru–O 2.88 Å", "log10_prefactor": 13.2}, {"step": "Ru(Me-amd)(CO)* → Ru(CO)* + Me-amd*", "rev-vdW-DF2": [0.25, 0.49, 8.0, 8.9, 9.6], "r²SCAN+rVV10": [0.22, 0.5, 7.9, 8.8, 9.4], "optB88-vdW": [0.31, 0.5, 8.0, 8.9, 9.5], "RPBE": [0.23, 0.44, 8.6, 9.4, 9.9], "bonds_at_the_saddle": "Ru–N 3.60 Å", "log10_prefactor": 13.2}, {"step": "Me-amd* → CH3NC(CH3)NCH2* + H*", "times": "2", "rev-vdW-DF2": [-0.42, 0.44, 10.0, 10.6, 11.1], "r²SCAN+rVV10": [-0.42, 0.48, 9.7, 10.3, 10.8], "optB88-vdW": [-0.33, 0.54, 9.0, 9.8, 10.4], "RPBE": [-0.32, 0.51, 9.3, 10.0, 10.5], "bonds_at_the_saddle": "C–H 1.50 Å", "log10_prefactor": 14.5}, {"step": "CH3NC(CH3)NCH2* → CH3NC(CH3)NCH* + H*", "times": "2", "rev-vdW-DF2": [-0.17, 0.47, 9.4, 10.0, 10.5], "r²SCAN+rVV10": [-0.23, 0.43, 9.7, 10.3, 10.8], "optB88-vdW": [-0.07, 0.56, 8.4, 9.2, 9.8], "RPBE": [-0.11, 0.51, 8.9, 9.7, 10.2], "bonds_at_the_saddle": "C–H 1.53 Å", "log10_prefactor": 14.1}, {"step": "CH3NC(CH3)NCH* → CH3NC(CH3)NC* + H*", "times": "2", "rev-vdW-DF2": [-0.12, 0.59, 8.0, 8.8, 9.5], "r²SCAN+rVV10": [-0.23, 0.51, 8.7, 9.5, 10.0], "optB88-vdW": [-0.08, 0.63, 7.4, 8.4, 9.1], "RPBE": [-0.24, 0.55, 8.4, 9.2, 9.7], "bonds_at_the_saddle": "C–H 1.45 Å", "log10_prefactor": 14.0}, {"step": "CH3NC(CH3)NC* → CH2NC(CH3)NC* + H*", "times": "2", "rev-vdW-DF2": [-0.36, 0.4, 10.1, 10.6, 10.9], "r²SCAN+rVV10": [-0.37, 0.43, 9.8, 10.3, 10.7], "optB88-vdW": [-0.26, 0.5, 9.0, 9.7, 10.2], "RPBE": [-0.19, 0.55, 8.5, 9.3, 9.8], "bonds_at_the_saddle": "C–H 1.55 Å", "log10_prefactor": 14.1}, {"step": "CH2NC(CH3)NC* → CHNC(CH3)NC* + H*", "times": "2", "rev-vdW-DF2": [-0.36, 0.27, 11.5, 11.8, 12.0], "r²SCAN+rVV10": [-0.37, 0.27, 11.5, 11.8, 12.0], "optB88-vdW": [-0.26, 0.36, 10.5, 10.9, 11.3], "RPBE": [-0.25, 0.36, 10.5, 11.0, 11.3], "bonds_at_the_saddle": "C–H 1.59 Å", "log10_prefactor": 14.1}, {"step": "CHNC(CH3)NC* → CNC(CH3)NC* + H*", "times": "2", "rev-vdW-DF2": [-0.25, 0.38, 10.2, 10.7, 11.0], "r²SCAN+rVV10": [-0.33, 0.17, 12.4, 12.5, 12.6], "optB88-vdW": [-0.22, 0.47, 9.2, 9.8, 10.3], "RPBE": [-0.37, 0.57, 8.1, 8.9, 9.6], "bonds_at_the_saddle": "C–H 1.50 Å", "log10_prefactor": 14.0}, {"step": "CNC(CH3)NC* → CNC(CH2)NC* + H*", "times": "2", "rev-vdW-DF2": [0.04, 0.83, 4.1, 5.4, 6.3], "r²SCAN+rVV10": [-0.16, 0.68, 5.8, 6.7, 7.5], "optB88-vdW": [0.24, 1.04, 2.0, 3.6, 4.8], "RPBE": [0.69, 1.44, -2.3, 0.1, 1.8], "bonds_at_the_saddle": "C–H 1.53 Å", "log10_prefactor": 12.7}, {"step": "CNC(CH2)NC* → CH2CNC* + CN*", "times": "2", "rev-vdW-DF2": [0.17, 1.08, 2.7, 4.6, 6.0], "r²SCAN+rVV10": [0.11, 1.14, 2.1, 4.1, 5.6], "optB88-vdW": [0.14, 1.07, 2.8, 4.7, 6.1], "RPBE": [0.07, 1.06, 2.9, 4.8, 6.2], "bonds_at_the_saddle": "N–C 2.01 Å", "log10_prefactor": 14.1}, {"step": "CH2CNC* → CH2C* + CN*", "times": "2", "rev-vdW-DF2": [-0.73, 0.45, 9.0, 9.8, 10.4], "r²SCAN+rVV10": [-0.88, 0.46, 8.9, 9.7, 10.3], "optB88-vdW": [-0.78, 0.44, 9.1, 9.9, 10.4], "RPBE": [-0.82, 0.43, 9.2, 10.0, 10.5], "bonds_at_the_saddle": "N–C 1.83 Å", "log10_prefactor": 13.8}, {"step": "Ru(CO)* → Ru* + CO*", "rev-vdW-DF2": [-0.19, 0.27, 10.0, 10.5, 10.9], "r²SCAN+rVV10": [-0.21, 0.27, 9.9, 10.5, 10.8], "optB88-vdW": [-0.22, 0.26, 10.1, 10.5, 10.9], "RPBE": [-0.22, 0.31, 9.6, 10.2, 10.6], "bonds_at_the_saddle": "Ru–C 2.84 Å", "log10_prefactor": 12.9}, {"step": "CH2C* → CHC* + H*", "times": "2", "rev-vdW-DF2": [-0.1, 0.81, 6.2, 7.5, 8.4], "r²SCAN+rVV10": [-0.18, 0.77, 6.6, 7.8, 8.7], "optB88-vdW": [0.03, 0.94, 4.8, 6.3, 7.4], "RPBE": [0.05, 0.93, 4.9, 6.4, 7.4], "bonds_at_the_saddle": "C–H 1.48 Å", "log10_prefactor": 14.6}, {"step": "CHC* → C2* + H*", "times": "2", "rev-vdW-DF2": [0.48, 1.31, 0.7, 2.9, 4.5], "r²SCAN+rVV10": [0.42, 1.31, 0.7, 2.9, 4.5], "optB88-vdW": [0.52, 1.35, 0.3, 2.6, 4.2], "RPBE": [0.55, 1.37, 0.0, 2.4, 4.0], "bonds_at_the_saddle": "C–H 1.60 Å", "log10_prefactor": 14.4}, {"step": "CN* + H* → HCN*", "times": "4", "rev-vdW-DF2": [0.1, 0.85, 4.3, 5.9, 7.0], "r²SCAN+rVV10": [0.2, 0.9, 3.7, 5.4, 6.6], "optB88-vdW": [0.11, 0.86, 4.2, 5.8, 6.9], "RPBE": [0.16, 0.84, 4.4, 6.0, 7.1], "bonds_at_the_saddle": "C–H 1.47 Å", "log10_prefactor": 13.4}, {"step": "HCN* → HCN(g)", "times": "4", "rev-vdW-DF2": [2.05, 2.05, -4.6, -0.9, 1.7], "r²SCAN+rVV10": [2.3, 2.3, -7.3, -3.1, -0.2], "optB88-vdW": [1.86, 1.86, -2.7, 0.7, 3.1], "RPBE": [1.21, 1.21, 4.3, 6.4, 8.0], "log10_prefactor": 17.1}, {"step": "CO* → CO(g)", "times": "2", "rev-vdW-DF2": [2.03, 2.03, -5.3, -1.7, 0.8], "r²SCAN+rVV10": [2.22, 2.22, -7.3, -3.4, -0.6], "optB88-vdW": [1.99, 1.99, -4.8, -1.3, 1.1], "RPBE": [1.65, 1.65, -1.2, 1.7, 3.7], "log10_prefactor": 16.2}, {"step": "2 H* → H2*, with no saddle by assumption", "times": "7", "note": "Many starts of H2* fell apart as they relaxed on the learned potential PET-MAD, so the simulation lets it split and rejoin with no saddle, beside any path that has one. DFT didn't test that.", "reaction_energy_eV": {"rev-vdW-DF2": 0.71, "r²SCAN+rVV10": 0.77, "optB88-vdW": 0.67, "RPBE": 0.66}}, {"step": "H2* → H2(g)", "times": "7", "rev-vdW-DF2": [0.52, 0.52, 9.1, 9.9, 10.5], "r²SCAN+rVV10": [0.69, 0.69, 7.3, 8.5, 9.3], "optB88-vdW": [0.44, 0.44, 9.9, 10.6, 11.1], "RPBE": [0.28, 0.28, 11.6, 12.0, 12.3], "log10_prefactor": 14.5}, {"step": "Ru* → Ru(s)", "reaction_energy_eV": {"rev-vdW-DF2": -1.34, "r²SCAN+rVV10": -1.37, "optB88-vdW": -1.26, "RPBE": -1.24}}]}, {"dose": "O2", "sum": "4 O2(g) + 2 C2* → 4 CO2(g)", "steps": [{"step": "O2(g) → O2*", "times": "4", "rev-vdW-DF2": [-1.0, 0.0, 5.2, 5.1, 5.1], "r²SCAN+rVV10": [-0.82, 0.0, 5.2, 5.1, 5.1], "optB88-vdW": [-1.02, 0.0, 5.2, 5.1, 5.1], "RPBE": [-0.36, 0.0, 5.2, 5.0, 4.7]}, {"step": "O2* → 2 O*, with no saddle by assumption", "times": "4", "note": "Many starts of O2* fell apart as they relaxed on the learned potential PET-MAD, so the simulation lets it split and rejoin with no saddle, beside any path that has one. DFT didn't test that.", "reaction_energy_eV": {"rev-vdW-DF2": -5.12, "r²SCAN+rVV10": -5.59, "optB88-vdW": -5.11, "RPBE": -4.73}}, {"step": "C2* + O* → CCO*", "times": "2", "rev-vdW-DF2": [0.15, 2.1, -9.1, -5.2, -2.5], "r²SCAN+rVV10": [0.38, 2.34, -11.6, -7.3, -4.2], "optB88-vdW": [0.06, 2.11, -9.2, -5.3, -2.5], "RPBE": [-0.3, 2.02, -8.3, -4.5, -1.9], "bonds_at_the_saddle": "C–O 1.78 Å", "log10_prefactor": 13.3}, {"step": "CCO* → CO* + C*", "times": "2", "rev-vdW-DF2": [-0.63, 0.38, 9.0, 9.6, 10.0], "r²SCAN+rVV10": [-0.81, 0.31, 9.7, 10.2, 10.6], "optB88-vdW": [-0.62, 0.43, 8.4, 9.2, 9.7], "RPBE": [-0.59, 0.44, 8.4, 9.1, 9.6], "bonds_at_the_saddle": "C–C 1.76 Å", "log10_prefactor": 13.0}, {"step": "C* + O* → CO*", "times": "2", "rev-vdW-DF2": [0.25, 2.28, -10.4, -6.1, -3.2], "r²SCAN+rVV10": [0.44, 2.51, -12.7, -8.1, -4.8], "optB88-vdW": [0.18, 2.3, -10.6, -6.3, -3.3], "RPBE": [-0.21, 2.21, -9.6, -5.5, -2.6], "bonds_at_the_saddle": "C–O 1.77 Å", "log10_prefactor": 13.9}, {"step": "CO* + O* → CO2*", "times": "4", "rev-vdW-DF2": [1.39, 1.67, -4.9, -1.8, 0.4], "r²SCAN+rVV10": [1.45, 1.85, -6.7, -3.3, -0.9], "optB88-vdW": [1.46, 1.68, -5.0, -1.9, 0.3], "RPBE": [1.5, 1.68, -4.9, -1.8, 0.3], "bonds_at_the_saddle": "O–C 1.69 Å", "log10_prefactor": 12.9}, {"step": "CO2* → CO2(g)", "times": "4", "rev-vdW-DF2": [0.5, 0.5, 10.9, 11.8, 12.4], "r²SCAN+rVV10": [0.74, 0.74, 8.3, 9.7, 10.6], "optB88-vdW": [0.45, 0.45, 11.4, 12.2, 12.8], "RPBE": [-0.37, 0.0, 13.0, 13.1, 13.1], "log10_prefactor": 16.2}]}]}, "competing_reactions": {"fastest_steps_of_each_reactant_and_ligand": {"Ru(Me-amd)2(CO)2*": [{"step": "Ru(Me-amd)2(CO)2* → Ru(Me-amd)(CO)2* + Me-amd*", "values": "as above"}, {"step": "Ru(Me-amd)2(CO)2* → Ru(Me-amd)2(CO)* + CO*", "rev-vdW-DF2": [-0.34, 0.25, 10.2, 10.6, 10.9], "r²SCAN+rVV10": [-0.25, 0.33, 9.3, 9.9, 10.3], "optB88-vdW": [-0.28, 0.25, 10.2, 10.6, 10.9], "RPBE": [-0.29, 0.36, 9.1, 9.7, 10.1], "bonds_at_the_saddle": "Ru–C 2.19 Å", "log10_prefactor": 12.8}, {"step": "Ru(Me-amd)2(CO)2* → Ru(CH3NC(CH3)NCH2)(Me-amd)(CO)2* + H*", "rev-vdW-DF2": [-0.48, 0.41, 9.9, 10.5, 10.9], "r²SCAN+rVV10": [-0.49, 0.45, 9.4, 10.1, 10.6], "optB88-vdW": [-0.4, 0.49, 9.0, 9.7, 10.3], "RPBE": [-0.42, 0.46, 9.3, 10.0, 10.5], "bonds_at_the_saddle": "C–H 1.45 Å", "log10_prefactor": 14.1}, {"step": "Ru(Me-amd)2(CO)2* → Ru(Me-amd)2(CO)2(g)", "rev-vdW-DF2": [4.72, 4.72, -25.3, -16.6, -10.4], "r²SCAN+rVV10": [5.53, 5.53, -33.9, -23.7, -16.5], "optB88-vdW": [4.61, 4.61, -24.2, -15.6, -9.6], "RPBE": [0.78, 0.78, 13.0, 13.1, 13.1], "log10_prefactor": 24.9}], "O2*": [{"step": "O2* → 2 O*", "note": "Its lowest proposed path had no saddle. Any further barrier is the height of a pose on that path over the lowest one.", "rev-vdW-DF2": [-5.12, 0.0, 13.0, 13.1, 13.1], "r²SCAN+rVV10": [-5.59, 0.0, 13.0, 13.1, 13.1], "optB88-vdW": [-5.11, 0.0, 13.0, 13.1, 13.1], "RPBE": [-4.73, 0.0, 13.0, 13.1, 13.1], "log10_prefactor": 13.1}, {"step": "O2* → O2(g)", "rev-vdW-DF2": [1.0, 1.0, 5.8, 7.5, 8.7], "r²SCAN+rVV10": [0.82, 0.82, 7.7, 9.1, 10.1], "optB88-vdW": [1.02, 1.02, 5.5, 7.3, 8.5], "RPBE": [0.36, 0.36, 12.6, 13.1, 13.1], "log10_prefactor": 16.3}], "CH3OH*": [{"step": "Me-amd* + CH3OH* → HMe-amd* + CH3O*", "rev-vdW-DF2": [-0.34, 0.1, 11.2, 11.2, 11.1], "r²SCAN+rVV10": [-0.36, 0.12, 11.1, 11.0, 11.0], "optB88-vdW": [-0.29, 0.14, 10.8, 10.8, 10.9], "RPBE": [-0.03, 0.43, 7.7, 8.3, 8.7], "bonds_at_the_saddle": "O–H 1.19 Å, N–H 1.31 Å", "log10_prefactor": 12.1}, {"step": "CH3OH* → CH3OH(g)", "rev-vdW-DF2": [0.76, 0.76, 8.6, 9.8, 10.7], "r²SCAN+rVV10": [0.92, 0.92, 6.9, 8.5, 9.5], "optB88-vdW": [0.78, 0.78, 8.4, 9.6, 10.5], "RPBE": [0.12, 0.12, 13.0, 13.1, 13.1], "log10_prefactor": 16.5}, {"step": "CH3OH* → CH3O* + H*", "rev-vdW-DF2": [-0.69, 0.74, 7.1, 8.1, 8.8], "r²SCAN+rVV10": [-0.77, 0.8, 6.4, 7.5, 8.3], "optB88-vdW": [-0.65, 0.78, 6.6, 7.7, 8.5], "RPBE": [-0.46, 0.84, 6.0, 7.2, 8.0], "bonds_at_the_saddle": "O–H 1.43 Å", "log10_prefactor": 14.6}], "Me-amd*": [{"step": "Me-amd* + CH3OH* → HMe-amd* + CH3O*", "values": "as above"}, {"step": "Me-amd* → CH3NC(CH3)NCH2* + H*", "values": "as above"}, {"step": "Me-amd* + O* → CH3NC(CH3)NCH2* + OH*", "rev-vdW-DF2": [0.31, 1.34, 0.3, 2.5, 4.1], "r²SCAN+rVV10": [0.38, 1.42, -0.6, 1.8, 3.5], "optB88-vdW": [0.36, 1.42, -0.6, 1.8, 3.5], "RPBE": [0.35, 1.41, -0.5, 1.9, 3.6], "bonds_at_the_saddle": "C–H 1.45 Å, H–O 1.26 Å", "log10_prefactor": 14.3}], "CO*": [{"step": "CO* → CO(g)", "values": "as above"}, {"step": "CO* → C* + O*", "rev-vdW-DF2": [-0.25, 2.03, -8.7, -5.1, -2.5], "r²SCAN+rVV10": [-0.44, 2.07, -9.1, -5.4, -2.8], "optB88-vdW": [-0.18, 2.13, -9.8, -5.9, -3.2], "RPBE": [0.21, 2.42, -12.9, -8.5, -5.4], "bonds_at_the_saddle": "C–O 1.77 Å", "log10_prefactor": 12.8}]}, "the_precursor_alone": {"about": "One dose and purge of the precursor on the clean face at 400 °C, in rev-vdW-DF2's simulation.", "gases_given_off_less_taken_up_per_nm2": {"H2(g)": 21, "HCN(g)": 12, "CO(g)": 6.1, "Ru(Me-amd)2(CO)2(g)": -3.0, "C2H2(g)": 0.016}, "left_on_each_nm2": {"C2*": 5.8, "C*": 0.15, "CHC*": 0.15, "CH*": 0.098}, "one_of_its_routes": "Ru(Me-amd)2(CO)2(g) → Ru(s) + 4 HCN(g) + 2 CO(g) + 7 H2(g) + 2 C2*", "steps": [{"step": "Ru(Me-amd)2(CO)2(g) → Ru(Me-amd)2(CO)2*", "values": "as above"}, {"step": "Ru(Me-amd)2(CO)2* → Ru(Me-amd)(CO)2* + Me-amd*", "values": "as above"}, {"step": "Ru(Me-amd)(CO)2* → Ru(Me-amd)(CO)* + CO*", "values": "as above"}, {"step": "Ru(Me-amd)(CO)* → Ru(CO)* + Me-amd*", "values": "as above"}, {"step": "Me-amd* → CH3NC(CH3)NCH2* + H*", "times": "2", "values": "as above"}, {"step": "CH3NC(CH3)NCH2* → CH3NC(CH3)NCH* + H*", "times": "2", "values": "as above"}, {"step": "CH3NC(CH3)NCH* → CH3NC(CH3)NC* + H*", "times": "2", "values": "as above"}, {"step": "CH3NC(CH3)NC* → CH2NC(CH3)NC* + H*", "times": "2", "values": "as above"}, {"step": "CH2NC(CH3)NC* → CHNC(CH3)NC* + H*", "times": "2", "values": "as above"}, {"step": "CHNC(CH3)NC* → CNC(CH3)NC* + H*", "times": "2", "values": "as above"}, {"step": "CNC(CH3)NC* → CNC(CH2)NC* + H*", "times": "2", "values": "as above"}, {"step": "CNC(CH2)NC* → CH2CNC* + CN*", "times": "2", "values": "as above"}, {"step": "CH2CNC* → CH2C* + CN*", "times": "2", "values": "as above"}, {"step": "Ru(CO)* → Ru* + CO*", "values": "as above"}, {"step": "CH2C* → CHC* + H*", "times": "2", "values": "as above"}, {"step": "CHC* → C2* + H*", "times": "2", "values": "as above"}, {"step": "CN* + H* → HCN*", "times": "4", "values": "as above"}, {"step": "HCN* → HCN(g)", "times": "4", "values": "as above"}, {"step": "CO* → CO(g)", "times": "2", "values": "as above"}, {"step": "2 H* → H2*, with no saddle by assumption", "times": "7", "values": "as above"}, {"step": "H2* → H2(g)", "times": "7", "values": "as above"}, {"step": "Ru* → Ru(s)", "values": "as above"}]}, "by_thermodynamics": {"about": "Each reactant's most favourable overall reaction by itself or with the film, whatever its rate, among the calculated solids and this network's gases, by rev-vdW-DF2's free energy at 300 °C.", "Ru(Me-amd)2(CO)2": {"reaction": "Ru(Me-amd)2(CO)2(g) → Ru(s) + 9/2 C(s) + CO2(g) + 2 N2(g) + 9/2 CH4(g)", "electronic energy, and free energy at 200, 300 and 400 °C with each gas at 1 bar, in eV": {"rev-vdW-DF2": [-3.36, -7.7, -8.5, -9.28], "r²SCAN+rVV10": [-3.4, -7.74, -8.54, -9.33], "optB88-vdW": [-3.38, -7.72, -8.52, -9.3], "RPBE": [-4.24, -8.58, -9.38, -10.17]}, "agreement": "The functionals agree on the sign at 300 °C, where they differ by up to 0.88 eV, or 10% of its mean size."}, "O2": {"reaction": "Ru(s) + O2(g) → RuO2(s)", "electronic energy, and free energy at 200, 300 and 400 °C with each gas at 1 bar, in eV": {"rev-vdW-DF2": [-3.52, -2.56, -2.37, -2.18], "r²SCAN+rVV10": [-3.73, -2.77, -2.58, -2.4], "optB88-vdW": [-3.79, -2.83, -2.64, -2.45], "RPBE": [-2.5, -1.54, -1.35, -1.16]}, "agreement": "The functionals agree on the sign at 300 °C, where they differ by up to 1.29 eV, or 58% of its mean size."}, "CH3OH": {"reaction": "CH3OH(g) → 1/4 CO2(g) + 3/4 CH4(g) + 1/2 H2O(g)", "electronic energy, and free energy at 200, 300 and 400 °C with each gas at 1 bar, in eV": {"rev-vdW-DF2": [-0.68, -0.99, -1.04, -1.09], "r²SCAN+rVV10": [-0.7, -1.01, -1.06, -1.11], "optB88-vdW": [-0.68, -0.99, -1.04, -1.1], "RPBE": [-0.78, -1.09, -1.15, -1.2]}, "agreement": "The functionals agree on the sign at 300 °C, where they differ by up to 0.11 eV, or 10% of its mean size."}}, "decomposition_in_the_gas": {"method": "Single points in Gaussian bases in our DFT code, on PBE0-D3(BJ) structures, for the single steps that a search with the learned potential OrbMol-v2 found likeliest. Saddles have transition-state theory's rates, and bonds that break without one a ceiling, from rejoining at every collision. The rates are for 10 Pa of the vapour in 100 Pa of N2, and are forward ones alone, so less is lost where the products rejoin. Surfaces, chains and routes of several steps aren't counted, and can be far faster. Against 5 measured rates of silanes' and aluminium alkyls' eliminations at high pressure, the rates were off by a mean factor of 18.1 in ωB97M-V, 19.8 in PBE0-D3(BJ) and 86.0 in r²SCAN-D4. As free-energy barriers, in ωB97M-V, 8 differences between them of over 0.2 eV (0.68 on average) were 29% off, and 100% had the right sign. So ωB97M-V missed our pass mark (tenfold, with differences under 50% off and 85% right in sign). No transition metal's rate was checked, nor the slowing at low pressure. These rates aren't in the simulation.", "Ru(Me-amd)2(CO)2": {"fastest_at_400_°C": "Ru(Me-amd)2(CO)2 → Ru(Me-amd)2(CO) + CO", "log10 of a ceiling on the calculated channels' forward rate per second at 200, 300 and 400 °C": {"ωB97M-V": [0.5, 3.6, 5.7], "PBE0-D3(BJ)": [-1.7, 1.6, 4.0], "r²SCAN-D4": [-1.7, 2.1, 3.8], "ωB97M(2)": [-1.5, 2.0, 4.4], "CCSD(T)": [-0.5, 2.7, 5.0]}}, "O2": {"fastest_at_400_°C": "O2 → 2 O", "log10 of a ceiling on the calculated channels' forward rate per second at 200, 300 and 400 °C": {"ωB97M-V": [-48.3, -38.7, -32.0], "PBE0-D3(BJ)": [-49.1, -39.4, -32.5], "r²SCAN-D4": [-51.4, -41.2, -34.1], "ωB97M(2)": [-47.9, -38.4, -31.7], "CCSD(T)": [-45.8, -36.6, -30.2]}}, "CH3OH": {"fastest_at_400_°C": "CH3OH → CH3 + OH", "log10 of a ceiling on the calculated channels' forward rate per second at 200, 300 and 400 °C": {"ωB97M-V": [-27.2, -20.1, -15.0], "PBE0-D3(BJ)": [-26.3, -19.3, -14.4], "r²SCAN-D4": [-24.5, -17.9, -13.2], "ωB97M(2)": [-27.5, -20.3, -15.2], "CCSD(T)": [-26.8, -19.7, -14.8]}}}}, "simulated_growth": {"about": "Simulated every 25 °C. Growth is the metal's atoms a nm² in the last cycle, and counts from 0.15. It's unlimited, as in chemical vapour deposition, if it's over 30 or if a dose of the precursor by itself still deposits over a quarter as much after 200 to 1,900 s of it, on the shared steps, which lack any traps or routes that this cycle's add. That deposit may then still be changing, by tenfold or more. What one reactant deposits otherwise is named at about that share, and etching is a net loss of the metal. Such rates assume an endless supply of gas. Self-limited growth needn't be saturated, since the cycle may clear the residues that stop a reactant by itself. A window is where growth is self-limited, the metal's share of the deposit is within 9 at.% of the film's, the precursor doesn't go on depositing with its residues, and no foreign solid is named. One is named only if it's favoured at the end of every dose (in unlimited growth, of the precursor's), among the elements and the incomplete set of compounds, nearly all binary, that were calculated. The face also has to hold over one atom a nm² of each of its foreign elements, even if only in whole ligands, so a solid may be favoured within a window too. Of several, the one that gains most for each of its atoms is named, though another may be more stable. Where the cycles swing, and no solid passes that test in all of them, one that passes it in over half of them is named. Wherever growth passed those tests as self-limited, up to five cycles were also run with the precursor's dose 100 times as long, and likewise with that of any co-reactant with Al or Zn. The precursor's part of a deposit is its metal, and that co-reactant's is all the rest. Unless that part was then under 4.5 atoms a nm², or under 7.5 times the usual growth, whole runs followed with the dose 10 and 100 times as long, and one that swings gives its mean. A rise from one length to the next is steep if each usual dose's length adds over 0.15 atoms a nm², and over a quarter of the usual growth. Growth doesn't count as self-limited where that part passes 45 atoms a nm² (80 for the precursor on a metal, with a co-reactant of Si or B, or with one of Al or Zn where the precursor alone deposits under 0.15) with or after a steep rise, even if it then levels off. Where the hundredfold dose gave under 45, but over 13.5 and over 22.5 times the usual growth, a dose 1,000 times as long was run too, which counts only if its own rise is steep. All those runs start from the clean face, which a longer dose can poison sooner, so a rise can be missed. The amounts are given up to 400 °C, and not for the further runs. All four functionals put every checked deposition from a halide, a carbonyl or RuO4 too far uphill, by about half of its enthalpy's mean size, so a lack of growth, or etching, may be false even where they agree.", "doubt": "As the precursor lands, a ligand already lets go of much of its hold on the metal, so its binding includes that, and its first barriers aren't those of the whole molecule. Whether a search finds such a form is partly chance, and can make similar precursors' binding differ by over 2 eV. The precursor's carbon has no sink in the model's main runs, so any that stays shuts the face, and limits the growth by assumption. A lack of deposition by the precursor alone, or a window's upper end, is therefore no sign that it's stable. In the other limit, if its carbon can also become graphite with no barrier, which may be too easy, the precursor alone first goes on depositing at 175 °C in rev-vdW-DF2. Only bare C atoms and chains become graphite, so any other fragments can jam the face, and delay that by over 100 K. RuO2 leaves as fast as its vapour pressure in the model allows at 500 °C in RPBE. That rate is an upper bound, and the pressure can be several powers of ten off, so any etching, onset or end of growth there is unsure. Up to 400 °C the film is etched as RuO4 in only some functionals (350 to 400 °C in RPBE), so that may be their error.", "rev-vdW-DF2": {"outcomes": {"50 to 125 °C": "no growth of Ru, with solid RuO2 favoured", "150 °C": "self-limited growth, with solid C favoured", "175 °C": "self-limited growth", "200 °C": "self-limited growth, with solid RuO2 favoured", "225 to 650 °C": "self-limited growth"}, "°C": [100, 150, 200, 250, 300, 350, 400], "Ru in a cycle": [0, 0.61, 0.71, 3.2, 2.9, 2.1, 2.6], "Ru from the precursor alone, with no sink for its carbon": [0, 0.017, 0, 0, 0, 0, 0], "Ru from the precursor alone, if its residues can form solids, and its carbon graphite, with no barrier": [0, 0.079, 0.54, 6.2, 36, 13, 52], "where_the_layer_swings_from_cycle_to_cycle_so_that_the_last_ones'_mean_is_given": "175 °C", "C left in broken ligands by its first dose": [12, 14, 12, 13, 13, 12, 12], "at_125_°C_where_the_cycles_give_no_growth": {"left_on_each_nm2": {"O*": 16, "CNC(CH2)NC*": 1.7, "RuO(Me-amd)*": 0.99, "N*": 0.45}, "most_limiting_step": "Ru(Me-amd)(CO)* → Ru(CO)* + Me-amd*, in the dose and purge of Ru(Me-amd)2(CO)2. Its barrier on the bare face is 0.49 eV. Made ten times faster both ways, it raises the growth a few cycles later from 0.0023 to 0.0078, the most of 1 tried that pile up no residue. Over the last 20 of 200 more cycles the mean growth is 0.005 with that haste, and 0.001 without."}}, "r²SCAN+rVV10": {"outcomes": {"50 to 150 °C": "no growth of Ru, with solid RuO2 favoured", "175 to 200 °C": "self-limited growth, with solid C favoured", "225 to 650 °C": "self-limited growth"}, "°C": [100, 150, 200, 250, 300, 350, 400], "Ru in a cycle": [0, 0, 0.97, 0.98, 3.2, 2.7, 2.0], "Ru from the precursor alone, with no sink for its carbon": [0, 0, 0.011, 0, 0, 0, 0], "Ru from the precursor alone, if its residues can form solids, and its carbon graphite, with no barrier": [0, 0, 0.25, 0.6, 3.6, 13, 56], "still_changing_in_the_last_cycle": "175 °C", "where_the_layer_swings_from_cycle_to_cycle_so_that_the_last_ones'_mean_is_given": "225 °C", "C left in broken ligands by its first dose": [12, 12, 15, 12, 13, 13, 12], "at_150_°C_where_the_cycles_give_no_growth": {"left_on_each_nm2": {"O*": 16, "CNC(CH2)NC*": 3.5, "H*": 1.1, "RuO(Me-amd)*": 0.19}, "most_limiting_step": "HCN* → HCN(g), in the dose and purge of CH3OH. Its barrier on the bare face is 2.30 eV. Made ten times faster both ways, it raises the growth a few cycles later from 0.0049 to 0.14, the most of 30 tried that pile up no residue. Over the last 20 of 200 more cycles the mean growth is 0.084 with that haste, and 0.0035 without."}}, "optB88-vdW": {"outcomes": {"50 to 100 °C": "no growth of Ru, with solid RuO2 favoured", "125 °C": "no growth of Ru, with solid C favoured", "150 to 175 °C": "self-limited growth, with solid C favoured", "200 °C": "self-limited growth, with solid RuO2 favoured", "225 to 650 °C": "self-limited growth"}, "°C": [100, 150, 200, 250, 300, 350, 400], "Ru in a cycle": [0, 0.68, 0.83, 3.1, 2.9, 2.1, 2.5], "Ru from the precursor alone, with no sink for its carbon": [0, 0.0065, 0, 0, 0, 0, 0], "Ru from the precursor alone, if its residues can form solids, and its carbon graphite, with no barrier": [0, 0.017, 0.71, 3.5, 60, 620, 3600], "C left in broken ligands by its first dose": [12, 15, 9.5, 13, 12, 12, 12], "at_125_°C_where_the_cycles_give_no_growth": {"left_on_each_nm2": {"O*": 16, "CNC(CH3)NC*": 1.2, "CNC(CH2)NC*": 1.1, "RuO(Me-amd)*": 0.78}, "most_limiting_step": "None was confirmed. Making CNC(CH3)NC* + O* → CNC(CH2)NC* + OH* ten times faster both ways raises the growth a few cycles later from 0.0075 to 0.018, the most of 2 tried that pile up no residue, but that gain fades. Over the last 20 of 200 more cycles the mean growth is 0.00028 with that haste, and 0.0033 without. No other step was followed so long."}}, "RPBE": {"outcomes": {"50 to 300 °C": "no growth of Ru, with solid RuO2 favoured", "325 to 650 °C": "etching"}, "°C": [100, 150, 200, 250, 300, 350, 400], "Ru in a cycle": [0, 0, 0, 0, -0.015, -1.0, -1.2], "Ru from the precursor alone, with no sink for its carbon": [0, 0, 0, 0, 0, 0, 0], "Ru from the precursor alone, if its residues can form solids, and its carbon graphite, with no barrier": [0, 0, 0, 0, 0, 0, 0], "C left in broken ligands by its first dose": [3.2, 3.2, 2.6, 2.3, 1.2, 0.72, 0.45], "at_300_°C_where_the_cycles_give_no_growth": {"left_on_each_nm2": {"O*": 14, "N*": 1.7}}}, "rev-vdW-DF2, if every adsorbate crowds every other": {"50 to 200 °C": "no growth of Ru, with solid RuO2 favoured", "225 to 275 °C": "no growth of Ru, with solid C favoured", "300 °C": "no growth of Ru, with solid RuO2 favoured", "325 to 375 °C": "self-limited growth", "400 °C": "self-limited growth, with solid C favoured", "425 °C": "self-limited growth", "450 to 500 °C": "no growth of Ru, with solid RuO2 favoured", "525 to 650 °C": "etching"}}, "one_simulated_cycle": {"about": "Cycle 3 of rev-vdW-DF2's simulation at 300 °C, on each nm². Only the largest amounts are given.", "doses": [{"dose": "Ru(Me-amd)2(CO)2", "gases_given_off_less_taken_up": {"H2(g)": 17, "HCN(g)": 12, "CO(g)": 7.4, "Ru(Me-amd)2(CO)2(g)": -2.9}, "left_after_its_purge": {"O*": 3.7, "CHC*": 2.7, "CH*": 2.6, "C2*": 2.2}}, {"dose": "O2", "gases_given_off_less_taken_up": {"O2(g)": -19, "CO2(g)": 13, "H2(g)": 2.6, "H2O(g)": 0.028}, "left_after_its_purge": {"O*": 16}}, {"dose": "CH3OH", "gases_given_off_less_taken_up": {"H2(g)": 350, "CH3OH(g)": -180, "CO(g)": 160, "CO2(g)": 13, "H2O(g)": 0.038, "HCHO(g)": 0.0099}, "left_after_its_purge": {"O*": 3.8, "CO*": 1.6, "C*": 1.3}}]}, "simulated_window_up_to_400_°C": {"rev-vdW-DF2": "175 and 225 to 400 °C", "r²SCAN+rVV10": "225 to 400 °C", "optB88-vdW": "225 to 400 °C", "RPBE": "none", "agreement": "The functionals disagree on whether there is one.", "rev-vdW-DF2, if every adsorbate crowds every other": "325 to 375 °C", "what the precursor's own deposition leaves of each window if its carbon can also become graphite with no barrier": {"rev-vdW-DF2": "none", "r²SCAN+rVV10": "none", "optB88-vdW": "none"}, "caveat": "Within rev-vdW-DF2's window, a long dose of the precursor by itself favours solid C. It might go on decomposing on that solid, which the model can't show, so a real window may end far lower.", "solids_within_a_cycle": "At 300 °C rev-vdW-DF2 favours solid C after Ru(Me-amd)2(CO)2, by 1.02 eV an atom; and RuO2 after O2, by 0.68 eV an atom; and C after CH3OH, by 0.35 eV an atom. The model keeps such atoms on top, for another dose to remove, so a real film may be less pure, or that solid.", "self-limited growth, without the window's other conditions": {"rev-vdW-DF2": "150 to 400 °C", "r²SCAN+rVV10": "175 to 400 °C", "optB88-vdW": "150 to 400 °C", "RPBE": "none"}}}